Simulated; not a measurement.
{"formula": "Na3SbS3", "space_group": "P2_13", "property": "Mössbauer parameters", "of": {"nucleus": "121Sb"}, "method": {"name": "r²SCAN", "program": "dft", "known_error": "In our tests its isomer shifts missed 16 measured ones by 0.5 mm/s on average, and its quadrupole couplings missed 83 measured ones of various elements, three of them Sb's, by 10% in the median."}, "notes": ["The parameters are for atoms at rest. Velocities are for the γ ray of 37.13 keV. The coupling is eQVzz, for the ground level's tabulated quadrupole moment Q of −543 mb (Stone, IAEA, INDC(NDS)-0833, 2021).", "The isomer shift is against InSb, from the density at the nucleus by a straight line that is fitted to the measured shifts of 16 sites. In our tests that line put InSb itself at +0.47 mm/s, and not at zero. How well it ranks similar crystals hasn't been tested.", "Spin–orbit coupling is left out, which can move the gradients at and beside Sb. In our tests it moved some heavy elements' by next to nothing, and Bi's in Bi₂Se₃ by over half.", "The remaining notes are on the crystal's structure and ground state.", "A real form can lie above another if it is made at high pressure or temperature. DFT can also misrank two forms, as r²SCAN puts rutile above anatase, and hcp Co above bcc.", "The gap in r²SCAN is typically 20 to 30% too narrow, by our tests."], "values": {"sites": {"Sb": {"isomer_shift_mm_per_s": -3.31, "quadrupole_coupling_mm_per_s": 10.8, "Vzz_1e21_V_per_m2": -24.6, "asymmetry": 0, "Vzz_axis": "along ⟨111⟩"}}}, "structure": {"cell": {"a": 8.661}, "sites": [["Na", "4a", 0.0603, 0.0603, 0.0603], ["Na", "4a", 0.5691, 0.5691, 0.5691], ["Na", "4a", 0.8261, 0.8261, 0.8261], ["Sb", "4a", 0.2843, 0.2843, 0.2843], ["S", "12b", 0.0146, 0.2496, 0.3574]], "relaxed_in": "r²SCAN", "starting_structure": "a calculated one from the Materials Project"}, "ground_state": {"method": "r²SCAN", "program": "dft", "energy_above_hull_meV_per_atom": 8, "magnetic_order": "none"}, "notes_on_the_results": {"notes": ["By Löwdin's projections, Sb's valence shell holds 1.74 s and 2.60 p electrons, of which the p orbital along the axis of Vzz holds 1.06 electrons, and the two across it 0.77 each on average. These counts move charge from anions to cations, so they compare only between sites with like neighbours, and to about 0.03 electron. In our tests such counts followed large changes of a gradient, but not always those of about 10%. In a few test crystals an s electron was worth about −19 mm/s of shift, and a p electron +1.", "The remaining notes are on the crystal's structure and ground state.", "The crystal lies 8 meV per atom above another structure of this formula, one built by analogy with a form of Na₃SbO₃, in space group I-43m."]}, "run_times": {"this_property": ["r²SCAN single point with electric field gradients (28 atoms, 54 k-points): 19 s on 4 vCPUs (AMD EPYC).", "r²SCAN single point (28 atoms, 54 k-points): 31 s on 4 vCPUs (AMD EPYC).", "Together these used 3.3 vCPU-minutes."]}}